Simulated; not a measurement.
{"formula": "TiO2", "space_group": "P4_2/mnm", "property": "an insulator's quasiparticle gap, as photoemission measures it", "method": {"name": "G₀W₀, starting from the crystal as relaxed in r²SCAN", "program": "dft", "settings": {"start": "r²SCAN"}, "as_run": ["G₀W₀ from r²SCAN, by the DFT code, on the structure that r²SCAN relaxed in the DFT code, with the screening's full dependence on frequency and without spin–orbit coupling or phonons."], "by_quantity": ["band gap, least direct gap: G₀W₀ from r²SCAN"], "in_general": "One step of many-body perturbation theory corrects a starting functional's band edges for screened exchange and correlation. Excitons, phonons and spin–orbit coupling, which usually lower absorption edges, are left out. Started from r²SCAN it averaged 0.1 eV above 24 simple solids' measured gaps, and started from HSE06 0.3, scattering by 0.2. Those tests extrapolated the basis, where this calculation takes the DFT code's correction for it, and their errors needn't hold where compact d or f levels form a band edge. The DFT code calculates the quasiparticle levels. Our own scripts extrapolate them in k-points, apply the DFT code's correction for the incomplete basis, interpolate the corrections onto the crystal's denser bands, and for heavy atoms may estimate spin–orbit coupling from its effect in r²SCAN."}, "notes": ["G₀W₀ from r²SCAN, by the DFT code, on the structure that r²SCAN relaxed in the DFT code, with the screening's full dependence on frequency and without spin–orbit coupling or phonons."], "caution": "Some of these results are doubtful; see the notes after them.", "values": {"band_gap_by_G₀W₀_from_r²SCAN_in_eV": 3.2, "least_direct_gap_by_G₀W₀_from_r²SCAN_in_eV": 3.2, "excess_of_the_least_direct_gap_over_the_band_gap_by_G₀W₀_from_r²SCAN_in_eV": 0}, "structure": {"cell": {"a": 4.597, "c": 2.953}, "sites": [["Ti", "2a", 0, 0, 0], ["O", "4f", 0.3046, 0.3046, 0]], "relaxed_in": "r²SCAN", "starting_structure": "a measured one from the Crystallography Open Database"}, "notes_on_the_results": {"notes": ["Band gap by G₀W₀: 3.20 eV, direct, at Γ. Other k-points, in another valley or along a flat band, lie so near an edge in energy that whether the gap is direct is too close to tell. Taken at face value, the conduction band is about as high at R as at Γ.", "In r²SCAN, G₀W₀'s two edge states lie 2.27 eV apart. The quasiparticles' weights Z are 0.72 at the top and 0.73 at the bottom.", "Convergence: 126 k-points, with the screening and the empty bands cut off at 100 eV, give an unconverged 3.24 eV between the final edge states. Extrapolating the mesh, from 64 and 126 points, changes that by +0.02 eV. The DFT code's own correction for the incomplete basis, taken from two further runs on that finer mesh, one without it and one with it and with the program's own choice of bands and screening cutoff, changes those states' separation by −0.06 eV. An edge lies between the mesh's points, where the correction is interpolated. The numerical error is about ±0.25 eV, mostly from the basis. That error's share from the basis isn't measured for this crystal, but is taken as 40% of the correction, and at least 0.25 eV.", "The compact d levels of Ti converge very slowly with the basis in GW, so where they form a band edge, the gap rests on the DFT code's correction for that basis, and may be off by a few tenths of an eV. But its accuracy isn't established for Ti, where the error may be larger."], "on_the_method": {"caveats": ["The compact d levels of Ti converge very slowly with the basis in GW, so where they form a band edge, the gap rests on the DFT code's correction for that basis, and may be off by a few tenths of an eV. But its accuracy isn't established for Ti, where the error may be larger.", "An edge lies between the mesh's points, where the correction is interpolated. The numerical error is about ±0.25 eV, mostly from the basis. That error's share from the basis isn't measured for this crystal, but is taken as 40% of the correction, and at least 0.25 eV."], "uncertainty_of_the_calculation": {"band gap": "0.25 eV"}}}, "run_times": {"this_calculation": ["G₀W₀@r²SCAN quasiparticle energies with their ground state, 2 runs (6 atoms, 166 bands, 100 eV screening cutoff): 50 s (64 k-points) and 2.2 min (126 k-points) on 4 vCPUs (AMD EPYC).", "G₀W₀@r²SCAN quasiparticle energies without the basis correction, with their ground state (6 atoms, 126 k-points, 166 bands, 100 eV screening cutoff): 24 s on 4 vCPUs (Intel Xeon).", "G₀W₀@r²SCAN quasiparticle energies with the basis correction, with their ground state (6 atoms, 126 k-points, 139 bands, 100 eV screening cutoff): 25 s on 4 vCPUs (Intel Xeon).", "r²SCAN single point with band energies (6 atoms, 144 k-points, bands at 30 k-points): 3 s on 4 vCPUs (Intel Xeon).", "Together these used 16 vCPU-minutes."]}}